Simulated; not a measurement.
{"formula": "Pt2Sn5", "space_group": "R-3m", "property": "relaxed structure and formation energy", "method": {"name": "r²SCAN", "program": "our DFT code", "known_error": "On alloys and other crystals with few anions or none in our tests, it missed measured formation enthalpies by 0.05 eV per atom and volumes by 1.5% on average. Its competing phases and elements may have used any of our builds. Put on one zero, their energies agreed within 0.13 meV per atom in nine of ten, but about one magnetic run in fifty ended in another state."}, "notes": ["A learned potential took the relaxation's first steps, and DFT finished it. No distortion of lower symmetry was looked for, except any that an order of spins or orbitals brings, so the crystal may be unstable against one.", "The values with spin–orbit coupling rest on a further run, with no atom moved. All the others leave it out. In our tests on six compounds, our DFT code and VASP differed by 0.01 eV per atom on average in the coupling's effect on the formation energy.", "The hull is built from a list of measured and predicted phases of these elements, in the same method. Most of those were relaxed by a learned potential and then loosely by DFT, which in a few left the potential's cell as it was.", "In our tests the cohesive energies of 22 transition metals missed by 0.4 eV per atom on average, and a compound carries its elements' errors in proportion.", "The states at the Fermi level are averaged over about 0.1 eV.", "A label such as Sn1 counts that element's sites, in the structure's order.", "The formation energy is relative to fcc Pt and grey Sn.", "Our list of phases has no other structure of this formula, so none was compared.", "r²SCAN puts grey tin, the reference for Sn, about 0.1 eV per atom too far below white tin, the metal (against the real difference in Mehl et al., arXiv:2010.07168). So a metal's formation energy can be about 0.1 eV too high for each Sn atom, as our fit to measured intermetallics also finds, with a wide scatter. That changes its energy above the hull only where elemental Sn is a competing phase."], "values": {"formation_energy_eV_per_atom": -0.309, "energy_above_hull_meV_per_atom": 67, "cohesive_energy_eV_per_atom": 4.26, "band_gap_eV": 0.0, "states_at_fermi_level_per_eV_per_atom": 0.36, "unenhanced_sommerfeld_coefficient_mJ_per_K2_per_mol_of_atoms": 0.84, "density_g_per_cm3": 9.82, "volume_Å3_per_atom": 23.76, "magnetic_order": "none", "formation_energy_with_spin_orbit_eV_per_atom": -0.286, "band_gap_with_spin_orbit_eV": 0.0, "states_at_fermi_level_with_spin_orbit_per_eV_per_atom": 0.36, "dimensions_of_bonding": 3, "is_polar": false, "nearest_neighbours_Å": {"Pt–Sn": 2.75}, "neighbours": {"Pt": "8 Sn at 2.75 to 2.88 Å [cube]", "Sn1": "2 Pt at 2.81 Å (180° apart) and 6 Sn at 3.12 Å", "Sn2": "4 Pt (1 at 2.75 and 3 at 2.76 Å) and 6 Sn (3 at 3.28 and 3 at 3.29 Å)", "Sn3": "3 Pt at 2.88 Å and 6 Sn (3 at 3.12 and 3 at 3.29 Å)"}, "lowest_mixture_of_other_formulas": [{"formula": "PtSn2", "space_group": "Fm-3m", "share_of_atoms": 0.857, "formation_energy_eV_per_atom": -0.438, "structure_is_from": "the Materials Project"}, {"formula": "Sn", "share_of_atoms": 0.143}], "energy_above_that_mixture_meV_per_atom": 67}, "structure": {"cell": {"a": 4.574, "c": 27.54}, "sites": [["Pt", "6c", 0, 0, 0.1021], ["Sn", "3a", 0, 0, 0], ["Sn", "6c", 0, 0, 0.202], ["Sn", "6c", 0, 0, 0.3936]], "relaxed_in": "r²SCAN", "before_relaxation": {"source": "a calculated one from the Alexandria database", "space_group": "R-3m", "cell": {"a": 4.627, "c": 27.616}, "sites": [["Pt", "6c", 0, 0, 0.1019], ["Sn", "3a", 0, 0, 0], ["Sn", "6c", 0, 0, 0.2023], ["Sn", "6c", 0, 0, 0.3931]]}}, "notes_on_the_results": {"notes": ["No lower state came from starting with parallel or opposed spins."]}, "run_times": {"relaxation_and_ground_state": ["The learned potential PET-MAD, first guess at the structure, which DFT may not use (7 atoms): 12 s on 4 vCPUs (AMD EPYC).", "Our DFT code, r²SCAN single point, 9 runs: from 5 s (7 atoms, 50 k-points, spin-polarised) to 15 s (7 atoms, 242 k-points, spin-polarised, light settings) on 4 vCPUs (AMD EPYC), summing to 91 s.", "Our DFT code, r²SCAN single point, 2 runs (14 atoms, 128 k-points, spin-polarised, light settings): 11 s each on 16 vCPUs (AMD EPYC).", "Our DFT code, r²SCAN relaxation (7 atoms, 338 k-points, 7 steps): 11 s on 16 vCPUs (AMD EPYC).", "Our DFT code, r²SCAN single point with band energies (7 atoms, 338 k-points, bands at 154 k-points): 20 s on 4 vCPUs (AMD EPYC).", "Our DFT code, r²SCAN single point with density of states (7 atoms, 196 k-points, 1,568-point k-mesh for the density of states): 16 s on 4 vCPUs (AMD EPYC).", "Our DFT code, r²SCAN+SOC single point with density of states (7 atoms, 196 k-points, 1,568-point k-mesh for the density of states): 25 s on 16 vCPUs (AMD EPYC).", "Together these used 25 vCPU-minutes."]}}